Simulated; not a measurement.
{"formula": "Sr2VMoO6", "space_group": "Cmmm", "property": "Bader charges", "method": {"name": "r²SCAN+U (U = 1 eV on V and 2.7 eV on Mo), with Bader's analysis of the density", "program": "our DFT code", "known_error": "In our tests on over 100 crystals, our DFT code's and VASP's mean charges of an element differed by 0.01 e in the median, and by about 0.3 e at most, in perchlorates, where our DFT code's match a calculation with all the electrons."}, "notes": ["A Bader charge is not an oxidation state: in a salt it's usually smaller, and in an alloy it also counts how the atoms share the space.", "Our own script averages the atoms' charges, and gives any maximum of the density on a bond between two like atoms of a non-metal or metalloid to those atoms.", "The remaining notes are on the crystal's structure and ground state.", "In r²SCAN+U, our DFT code puts Mo₂O₃, of which our lists have no measured sample, 0.2 eV per Mo below a mixture of Mo and MoO₂, with the metal at its fitted energy. VASP, whose U acts on other orbitals, puts it 0.1 eV above. So the energy of a reaction in which trivalent Mo changes its valence is unsure by a few tenths of an eV per Mo, which can bear on the energy above the hull.", "The gap in r²SCAN+U may be too narrow, but a U on Mo or W can also open a gap in a crystal that is really a metal.", "r²SCAN+U can choose the wrong magnetic order, or give one to a crystal that really has none.", "A U can give moments to a compound with one d electron that really has none, as it does the metal SrVO₃, and VO₂, whose ions really pair.", "With a U, an order of the d orbitals can distort a crystal far more than it really does."], "caution": "The crystal's structure or ground state is in some doubt; see the notes after the results.", "values": {"mean_charges_e": {"Sr": 1.64, "V": 2.18, "Mo": 2.38, "O": -1.31}, "mean_basin_volumes_Å3": {"Sr": 15.7, "V": 6.8, "Mo": 9.7, "O": 12.3}}, "structure": {"cell": {"a": 7.825, "b": 7.863, "c": 7.92}, "sites": [["Sr", "8m", 0.25, 0.25, 0.2505], ["V", "2a", 0, 0, 0], ["V", "2d", 0, 0, 0.5], ["Mo", "2b", 0.5, 0, 0], ["Mo", "2c", 0.5, 0, 0.5], ["O", "4g", 0.2371, 0, 0], ["O", "4h", 0.2475, 0, 0.5], ["O", "4i", 0, 0.2484, 0], ["O", "4j", 0, 0.2484, 0.5], ["O", "4k", 0, 0, 0.2566], ["O", "4l", 0, 0.5, 0.2461]], "relaxed_in": "r²SCAN+U (U = 1 eV on V and 2.7 eV on Mo)", "starting_structure": "a calculated one from the Materials Project"}, "ground_state": {"method": "r²SCAN+U", "program": "our DFT code", "energy_above_hull_meV_per_atom": 16, "magnetic_order": "ferrimagnetic", "kind_of_order_is_decided_in_this_method": false}, "notes_on_the_results": {"notes": ["The remaining notes are on the crystal's structure and ground state.", "The crystal's structure is within 0.1 Å of space group P4/mmm.", "The crystal's relaxation began in space group P4/mmm with 20 atoms in the primitive cell, and didn't keep that symmetry.", "Another structure of this formula, one built by analogy with a form of Sr₂MnMoO₆, in space group I4/m, lies 8 meV per atom below the crystal.", "The lowest calculated mixture of competing phases rests on the fitted energy of Mo, with which that metal's compounds are usually off by 0.1 eV for each of its atoms, and seldom by over 0.3. Alloys and other metal-rich compounds of Mo are left out in r²SCAN+U, and one of them might lower the mixture.", "The magnetic order is undecided, since the states that were compared may fill their orbitals differently."]}, "run_times": {"this_property": ["Our DFT code, r²SCAN+U single point with Bader charges (40 atoms, 96 k-points, spin-polarised): 1.7 min on 16 vCPUs (AMD EPYC)."]}}